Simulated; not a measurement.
{"material": "amorphous Si₆₉B₂₀Zn₁₁ oxide", "family": "silicate glasses and oxynitrides", "design": {"base": "Si", "second": "Zn", "second_percent": 11, "third": "B", "third_percent": 20, "fourth": null, "fourth_percent": 0, "nitrogen": 0}, "nominal_atomic_percent": {"B": 7.17, "O": 64.16, "Si": 24.73, "Zn": 3.94}, "method": "One cell of this glass, which learned potentials quenched from the melt and DFT then relaxed. One cell's values scatter about the glass's. Springs kept the hot anions from pairing. So fast a quench leaves more disorder than a real glass has, and the composition may really crystallise or unmix. VASP then calculated the cells in r²SCAN+rVV10 at one k-point, without spin. A cell counts as relaxed if no force is over 0.15 eV/Å. A learned potential proposes how the ions follow a strain or a field, and directions in which it slides are pinned. That can leave one cell's modulus a fifth too high. The moduli are Voigt's averages, an upper bound. Neighbours are counted within 1.32 times the cation's usual distance to its three nearest anions, and their means are over the cations. The mean bond length averages each kind of bond's median. The formation energy is from the elements' crystals and molecules, whose runs had their own cutoff and k-meshes, with no correction. The electrons' responses are plain r²SCAN's. The spectrum is of independent electrons on a finer mesh, with the empty bands raised by HSE06's shift. Tauc's line is fitted where α is 30,000 to 200,000 per cm, and no gap is given where it ends well below the cells' lowest transitions. The index is at 633 nm, from ε∞ in a finite field, with that spectrum's dispersion.", "check_against_measurements": {"summary": "Against measurements on dense films and bulk glasses of oxides and oxynitrides, this method's mean error, and its root-mean-square error in a change, were: density 1% low and 5% (45 cases); Young's modulus 18% low and 21% (29 cases); index 1% high and 3% (34 cases); dielectric constant κ 3% low and 37% (76 cases); Tauc gap 13% low and 23% (31 cases, and 1 with no value). Over amorphous materials of all sorts, they were 1% high and 2% for 50 bond lengths, and 1% high and 13% for 53 coordination numbers. No formation energy or thermal conductivity was compared.", "properties": {"density": {"bar": "met", "least_change_taken_as_resolved": "12%"}, "Young's modulus": {"bar": "missed, with an error in a change of 21% (23% among films), against a bar of 11% and 64% for predicting no change", "least_change_taken_as_resolved": "26%"}, "refractive index": {"bar": "missed, with an error in a change of 4.1% among films, against a bar of 3.5% and 19% for predicting no change", "least_change_taken_as_resolved": "7%"}, "dielectric constant κ": {"bar": "missed, with an error in a change of 37% (45% among films), against a bar of 15% and 90% for predicting no change", "least_change_taken_as_resolved": "57%"}, "Tauc gap": {"bar": "missed, with an error in a change of 23%, against a bar of 9% and 39% for predicting no change", "least_change_taken_as_resolved": "26%"}, "mean bond length": {"bar": "missed, with an error in a change of 2.7% among films, against a bar of 2% and 22% for predicting no change", "least_change_taken_as_resolved": "4%"}, "mean coordination number": {"bar": "missed, with an error in a change of 13% (15% among films), against a bar of 10% and 69% for predicting no change", "least_change_taken_as_resolved": "17%"}}}, "atoms_in_the_cell": {"B": 8, "O": 66, "Si": 25, "Zn": 4}, "density_g_per_cm3": 2.298, "youngs_modulus_gpa": 38.144, "mean_coordination": 3.73, "mean_bond_length_angstrom": 1.615, "formation_energy_ev_per_atom": -2.728, "static_dielectric_constant": 4.146, "refractive_index": 1.481, "tauc_gap_ev": 6.13, "bulk_modulus_gpa": 27.292, "shear_modulus_gpa": 15.052, "electronic_dielectric_constant": 2.166, "hse06_gap_between_levels_at_gamma_ev": 5.321, "failures": [], "structure_from_the_learned_potential": {"cubic_cell_side_angstrom": 11.51, "positions_angstrom": {"B": [[3.084, 5.135, 2.184], [6.498, 5.931, 8.389], [8.52, 4.891, 5.076], [2.128, 1.19, 1.291], [5.696, 4.637, 10.962], [1.926, 5.229, 6.605], [9.537, 6.852, 1.08], [3.102, 8.05, 10.702]], "O": [[9.566, 3.098, 1.205], [9.737, 7.586, 11.453], [10.722, 0.332, 9.148], [8.406, 0.822, 2.081], [2.243, 11.35, 1.173], [5.529, 10.487, 10.93], [8.658, 8.268, 9.137], [6.439, 0.654, 3.798], [10.272, 5.242, 8.083], [6.616, 10.343, 1.825], [5.644, 1.751, 10.059], [2.385, 4.41, 1.242], [10.026, 5.585, 1.112], [8.05, 5.493, 3.971], [5.904, 1.276, 1.282], [1.409, 8.956, 5.624], [6.944, 10.292, 5.558], [3.017, 4.845, 3.494], [7.671, 1.384, 6.044], [0.512, 10.459, 10.944], [10.977, 0.31, 6.507], [0.175, 3.938, 11.387], [11.388, 0.598, 3.461], [7.681, 5.438, 8.57], [9.79, 5.16, 5.496], [2.44, 3.96, 10.107], [0.706, 4.624, 6.318], [4.024, 9.722, 5.817], [7.392, 8.691, 11.396], [2.135, 1.682, 2.586], [3.02, 11.05, 10.204], [11.367, 7.074, 6.59], [7.94, 1.737, 11.216], [9.443, 10.168, 10.765], [5.166, 0.594, 6.13], [9.291, 4.324, 10.352], [6.423, 6.447, 2.275], [3.799, 2.532, 8.385], [1.635, 1.925, 5.018], [4.063, 8.675, 9.83], [1.98, 2.018, 0.234], [5.453, 6.531, 8.094], [2.578, 11.312, 6.767], [4.818, 10.723, 8.321], [8.429, 8.335, 6.532], [2.697, 4.741, 7.632], [8.754, 3.088, 7.979], [2.936, 6.764, 10.512], [10.394, 0.861, 0.224], [1.167, 2.537, 8.22], [7.34, 8.029, 4.188], [2.19, 10.969, 4.169], [3.857, 6.185, 1.791], [6.218, 2.892, 7.621], [6.113, 3.653, 0.306], [2.262, 6.379, 5.971], [5.126, 8.309, 0.974], [10.703, 9.446, 7.815], [2.113, 7.936, 7.997], [5.636, 5.933, 11.337], [8.719, 10.701, 7.753], [7.717, 3.986, 5.722], [9.275, 9.801, 4.434], [8.878, 7.348, 2.16], [5.398, 4.305, 9.651], [2.452, 8.881, 0.103]], "Si": [[10.66, 11.217, 10.645], [9.046, 4.48, 8.774], [7.696, 6.842, 3.161], [4.373, 10.256, 9.805], [6.378, 2.074, 11.468], [1.398, 0.834, 3.795], [2.426, 3.392, 8.595], [8.03, 9.14, 5.141], [5.244, 6.708, 1.22], [1.404, 7.652, 6.625], [7.619, 2.807, 6.828], [2.467, 10.142, 5.513], [6.594, 0.339, 5.378], [9.105, 1.6, 0.84], [10.883, 5.536, 6.606], [5.272, 2.839, 8.915], [6.15, 9.476, 0.533], [4.246, 10.993, 6.853], [10.337, 11.072, 7.782], [10.16, 4.251, 0.233], [1.749, 3.628, 0.008], [9.086, 9.068, 7.803], [8.83, 8.688, 10.7], [2.055, 10.42, 11.36], [6.844, 0.373, 2.27]], "Zn": [[10.39, 11.186, 4.681], [1.119, 1.338, 6.838], [2.243, 3.415, 4.161], [3.532, 6.804, 8.66]]}}, "structure_relaxed_by_dft": {"cubic_cell_side_angstrom": 11.503, "positions_angstrom": {"B": [[3.07, 5.141, 2.189], [6.493, 5.931, 8.39], [8.519, 4.873, 5.066], [2.137, 1.196, 1.294], [5.694, 4.637, 10.94], [1.93, 5.24, 6.611], [9.545, 6.847, 1.082], [3.106, 8.038, 10.701]], "O": [[9.562, 3.095, 1.208], [9.734, 7.579, 11.442], [10.709, 0.337, 9.136], [8.401, 0.817, 2.08], [2.243, 11.345, 1.175], [5.534, 10.481, 10.927], [8.637, 8.265, 9.132], [6.436, 0.661, 3.8], [10.263, 5.238, 8.08], [6.611, 10.335, 1.834], [5.629, 1.747, 10.048], [2.375, 4.414, 1.245], [10.031, 5.579, 1.112], [8.051, 5.485, 3.964], [5.9, 1.275, 1.278], [1.394, 8.965, 5.64], [6.926, 10.275, 5.553], [2.974, 4.861, 3.505], [7.684, 1.364, 6.049], [0.522, 10.466, 10.916], [10.97, 0.304, 6.497], [0.178, 3.928, 11.369], [11.38, 0.598, 3.444], [7.673, 5.429, 8.573], [9.787, 5.147, 5.494], [2.464, 3.96, 10.107], [0.715, 4.625, 6.314], [4.021, 9.714, 5.825], [7.39, 8.683, 11.397], [2.15, 1.683, 2.596], [3.028, 11.047, 10.196], [11.354, 7.069, 6.588], [7.938, 1.727, 11.203], [9.442, 10.159, 10.759], [5.163, 0.598, 6.122], [9.278, 4.32, 10.352], [6.441, 6.435, 2.245], [3.789, 2.527, 8.36], [1.623, 1.921, 5.019], [4.065, 8.668, 9.818], [1.989, 2.025, 0.239], [5.453, 6.539, 8.089], [2.578, 11.316, 6.771], [4.832, 10.719, 8.316], [8.416, 8.323, 6.527], [2.702, 4.754, 7.638], [8.747, 3.078, 7.982], [2.944, 6.749, 10.517], [10.39, 0.858, 0.227], [1.153, 2.557, 8.227], [7.326, 8.013, 4.181], [2.194, 10.966, 4.175], [3.868, 6.171, 1.792], [6.215, 2.883, 7.606], [6.111, 3.65, 0.29], [2.259, 6.395, 5.978], [5.118, 8.304, 0.976], [10.69, 9.437, 7.811], [2.104, 7.937, 8.012], [5.637, 5.934, 11.314], [8.701, 10.696, 7.752], [7.72, 3.965, 5.714], [9.26, 9.799, 4.441], [8.887, 7.346, 2.166], [5.396, 4.304, 9.624], [2.459, 8.883, 0.1]], "Si": [[10.653, 11.213, 10.634], [9.037, 4.476, 8.774], [7.697, 6.831, 3.153], [4.382, 10.251, 9.799], [6.374, 2.07, 11.454], [1.397, 0.831, 3.794], [2.427, 3.4, 8.594], [8.012, 9.123, 5.135], [5.244, 6.702, 1.209], [1.391, 7.661, 6.636], [7.62, 2.792, 6.823], [2.465, 10.138, 5.522], [6.594, 0.335, 5.378], [9.101, 1.597, 0.84], [10.875, 5.529, 6.601], [5.265, 2.831, 8.895], [6.148, 9.468, 0.541], [4.246, 10.993, 6.854], [10.321, 11.065, 7.774], [10.159, 4.247, 0.233], [1.753, 3.633, 0.007], [9.069, 9.061, 7.796], [8.825, 8.68, 10.695], [2.057, 10.42, 11.35], [6.837, 0.373, 2.271]], "Zn": [[10.382, 11.18, 4.673], [1.105, 1.354, 6.842], [2.201, 3.412, 4.134], [3.542, 6.805, 8.659]]}}, "run_times": ["melt and quench on the learned potential PET-MAD-S 1.6 (with VASP's single points, to correct its pressure), 6 runs (98 to 103 atoms): 3,633 to 7,076 s each on 4 vCPUs (AMD EPYC, Intel Xeon).", "r²SCAN+rVV10 relaxation in VASP, 6 runs (98 to 103 atoms): 711 to 5,343 s each on 16 vCPUs (AMD EPYC).", "r²SCAN response to a field in VASP, 4 runs (98 to 103 atoms): 1,157 to 3,457 s each on 16 vCPUs (AMD EPYC).", "r²SCAN+rVV10 force constants in VASP, 4 runs (98 to 103 atoms): 1,461 to 2,132 s each on 16 vCPUs (AMD EPYC, Intel Xeon).", "r²SCAN+rVV10 elastic constants in VASP, 6 runs (98 to 103 atoms): 2,044 to 3,282 s each on 16 vCPUs (AMD EPYC, Intel Xeon).", "HSE06 levels in VASP, 4 runs (98 to 103 atoms): 172 to 299 s each on 16 vCPUs (AMD EPYC).", "r²SCAN optical spectrum in VASP, 4 runs (98 to 103 atoms): 503 to 984 s each on 16 vCPUs (AMD EPYC).", "r²SCAN response to a field in VASP (again, by damped steps, as the Born charges had missed their sum rule), 2 runs (98 to 103 atoms): 2,228 to 3,844 s each on 16 vCPUs (AMD EPYC)."]}